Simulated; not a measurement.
{"formula": "Y2Mn3FeGe4", "space_group": "P-4m2", "property": "plasma frequency and Fermi velocity", "method": {"name": "r²SCAN", "program": "The DFT code and BoltzTraP2 26.3.1", "known_error": "In our tests on 28 metals, its plasma frequencies missed the measured ones by 13% in the median and were mostly too high, most of all in the magnets Fe and FeSn, at 1.7 and 2.6 times the measured."}, "notes": ["BoltzTraP2 interpolated the bands from 126 irreducible k-points. The sums over the Fermi surface are at 300 K, without spin–orbit coupling. The plasma frequency is Drude's, unscreened. All electrons are taken to have one mean free path λ, which isn't calculated. Correlations that make electrons heavier are left out.", "These are the figures of the magnetic order that is given, and can change much with that order.", "The remaining notes are on the crystal's structure and ground state.", "r²SCAN puts the magnetic metals Cr, Fe and Co too low in energy beside many of their compounds, so one that has been made can seem unstable, most of all where that element is among its competing phases.", "r²SCAN can give a metal moments that are too large, or that the real one lacks, and can choose the wrong order."], "values": {"plasma_frequency_eV": 2.08, "rms_fermi_velocity_1e5_m_per_s": 2.46, "resistivity_times_mean_free_path_1e-16_ohm_m2": 30.6, "lowest_plasma_frequency_eV": 1.77, "highest_plasma_frequency_eV": 2.22, "resistivity_times_mean_free_path_along_best_axis_1e-16_ohm_m2": 25.7, "resistivity_times_mean_free_path_along_worst_axis_1e-16_ohm_m2": 49.4, "spin_polarisation_of_current_percent": 22}, "structure": {"cell": {"a": 4.03, "c": 10.865}, "sites": [["Y", "2g", 0, 0.5, 0.2551], ["Mn", "1a", 0, 0, 0], ["Mn", "1b", 0.5, 0.5, 0], ["Mn", "1c", 0.5, 0.5, 0.5], ["Fe", "1d", 0, 0, 0.5], ["Ge", "2g", 0, 0.5, 0.6309], ["Ge", "2g", 0, 0.5, 0.8615]], "relaxed_in": "r²SCAN", "starting_structure": "a guess, made by putting other elements into another crystal's structure, and relaxing or resizing it with learned potentials"}, "ground_state": {"method": "r²SCAN", "program": "dft", "energy_above_hull_meV_per_atom": 2, "magnetic_order": "ferrimagnetic"}, "notes_on_the_results": {"notes": ["The plasma frequency is 2.22 eV in the ab plane and 1.77 along c, with a root mean square of 2.08.", "The resistivity times λ is 25.7 × 10⁻¹⁶ Ω m² in the ab plane and 49.4 along c, with a harmonic mean of 30.6.", "The mean plasma frequency is 1.63 eV for the majority spin and 1.29 eV for the minority spin, which add in squares. In these sums the two spins have 0.26 and 0.22 states per eV and atom, with root-mean-square velocities of 2.60 and 2.28 × 10⁵ m/s. With one relaxation time, the current's spin polarisation is 22%, in favour of the majority spin."]}, "run_times": {"this_property": ["r²SCAN single point with band energies, 3 runs (10 atoms, 486 k-points, spin-polarised): from 22 s (bands at 50 k-points) to 53 s (bands at 320 k-points) on 16 vCPUs (AMD EPYC), summing to 1.8 min.", "BoltzTraP2, band interpolation and Boltzmann transport, 2 runs (10 atoms, 10 bands): 4 s (50 irreducible k-points) and 4 s (126 irreducible k-points) on 4 vCPUs (AMD EPYC).", "Together these used 30 vCPU-minutes."]}}